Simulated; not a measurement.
{"material": "AlN with Zn on 8.33% of the cation sites and Si on 8.33% of the cation sites, as a (0001) film at 0% biaxial strain", "series": ["AlN with 4 X on cation sites and 4 Si on cation sites, in a cell of 48 formula units, as a film at 0% strain: the element X changes", "AlN with 4 Zn on cation sites and 4 X on cation sites, in a cell of 48 formula units, as a film at 0% strain: the element X changes", "AlN with n Zn on cation sites and n Si on cation sites, in a cell of 48 formula units, as a film at 0% strain: the number n changes", "AlN with 4 Zn on cation sites and 4 Si on cation sites, in a cell of 48 formula units, as a film: the strain changes"], "method": "Plane-wave PAW DFT in our DFT code, with static nuclei, in a neutral periodic cell of 48 formula units, Al40Zn4Si4N48. Structures were searched with the learned potential PET-MAD, which also proposed the steps, and relaxed on r²SCAN+rVV10's forces at the k-point (¼, ¼, ¼). Values in r²SCAN, PBEsol and LDA are each relaxed again in that functional, on its own lattice, and HSE06's are single points on the r²SCAN+rVV10 structures. Energies, gaps and charges are taken on four k-points that include Γ, after a search for lower electronic states, which also tries spin in the main method, and in the others if the gap is narrow. A gap is between the last filled and the first empty level there, a defect's included. The smooth cutoff is centred at 570 eV, or 510 eV in HSE06. The film is a bulk cell with no surfaces, whose plane is held at this strain from the same composition's stress-free wurtzite phase (positive is tensile). Its height is free. The cations are in one fixed quasi-random arrangement. Coordinations are Hoppe's effective ones, with their weighted bond lengths. The dopants' and vacancies' sites aren't searched again in the reversed state, so it can differ in energy. Uniform reversal is a climbing elastic band on which the columns of atoms along c are held in step. The atoms are otherwise free. A barrier is its top over the starting state. That top wasn't tested for a second unstable direction, so a lower way may lie beside it. The polarisation is half the charge that a reversal moves along c, by Berry phases. Those phases, and the images' and the reversed state's energies, are at (¼, ¼, ¼). The steepest slope is the field along c at which the band's own path would run downhill throughout. Nothing is relaxed in a field, so it only estimates the intrinsic coercive field. Real films switch by nuclei and moving walls, at lower fields. The free path holds no atoms, and its barrier depends on the cell's size. It was searched with PET-MAD, on which its way between the saddles rests. The other methods have only the saddle that is highest in the main one.", "known_errors": ["The checks against measurements give mean differences, for r²SCAN+rVV10 unless another method is named. Our marks were set beforehand. A value's is in brackets, and changes between compositions or stresses have to be within 50% of their size, with 80% going the right way.", "The polarisation, against the remanent one of AlScN, AlBN, AlYN, AlGdN, GaScN and ZnMgO films: 7% off on 15 values (mark 10%); the changes are 37% off; 6 of 6 go the right way. This met our marks.", "The steepest slope of a uniform reversal's energy against its polarisation, in stress-free cells, against alloy films' coercive fields: 4.0 times as large on 9 values (mark 50%). This missed our marks. In clamped AlScN it's 6 times. Films switch by nuclei and moving walls.", "That slope's relative changes, against those of coercive fields: the changes are 39% off; 12 of 14 go the right way. This met our marks.", "Barriers have no measured values. Other dopants weren't checked, nor the effects of vacancies.", "VASP's r²SCAN+rVV10 differs by 1% on 6 barriers (of 228 meV per formula unit on average).", "In undoped crystals, on 24 barriers (of 409 meV per formula unit on average), the differences from the RPA are 3% for r²SCAN+rVV10, 4% for r²SCAN, 8% for PBEsol, 4% for LDA and 2% for HSE06.", "The free path is searched twice, the second time harder, and the lower sound one is kept. ", "Our DFT code warns that the Berry phases' mesh is coarse, but 2×2×4 k-points changed 7 polarisations by 0.2% at most.", "Another quasi-random arrangement of the dopants changed 12 uniform barriers by 4% on average, and 19 meV per formula unit at most."], "starting_state": {"r²SCAN+rVV10": {"a_A": 3.101, "c_A": 4.988, "c_over_a": 1.609, "mean_u": 0.3806, "least_and_most_buckling_of_a_column_A": [0.51, 0.67], "volume_per_cation_site_A3": 20.77, "by_element": {"Al": {"coordination": 3.9, "bond_A": 1.884, "bader_charge_e": 2.5}, "Zn": {"coordination": 4.0, "bond_A": 2.011, "bader_charge_e": 1.1}, "Si": {"coordination": 3.9, "bond_A": 1.779, "bader_charge_e": 3.14}, "N": {"coordination": 3.9, "bond_A": 1.878, "bader_charge_e": -2.44}}, "mean_stress_in_the_plane_GPa": -0.1}, "gap_eV": {"r²SCAN+rVV10": 3.85, "HSE06": 4.69}}, "uniform_reversal": {"by the layered hexagonal structure": {"motion": "Each buckled layer flattens, and buckles the other way.", "barrier_meV_per_formula_unit": {"r²SCAN+rVV10": 456.0, "r²SCAN": 460.1, "PBEsol": 415.5, "LDA": 424.8, "HSE06": 454.4}, "polarisation_uC_per_cm2": {"r²SCAN+rVV10": 136.5, "r²SCAN": 136.2, "PBEsol": 135.5, "LDA": 137.7}, "steepest_slope_as_a_field_there_and_back_MV_per_cm": {"r²SCAN+rVV10": [39.1, 39.8], "r²SCAN": [39.1, 39.9], "PBEsol": [35.8, 36.4], "LDA": [37.3, 38.0]}, "reversed_state's_energy_meV_per_formula_unit": {"r²SCAN+rVV10": 0.7, "r²SCAN": 0.7, "PBEsol": 0.6, "LDA": 0.6}, "r²SCAN+rVV10": {"anions'_mean_travel_against_the_cations_A": 1.19, "effective_charge_of_an_anion_over_that_travel_e": -2.97, "images": {"charge_switched_uC_per_cm2": [0.0, 8.0, 20.3, 39.9, 68.3, 100.7, 137.0, 173.1, 205.7, 233.8, 252.9, 265.2, 273.0], "energy_meV_per_formula_unit": [0.0, 23.3, 83.7, 181.2, 308.5, 413.2, 456.3, 413.7, 308.7, 182.7, 86.0, 24.4, 0.7], "largest_force_left_eV_per_A": 0.03}}, "top": {"r²SCAN+rVV10": {"a_A": 3.101, "c_A": 4.468, "c_over_a": 1.441, "mean_u": 0.5003, "least_and_most_buckling_of_a_column_A": [-0.01, 0.01], "volume_per_cation_site_A3": 18.6, "by_element": {"Al": {"coordination": 3.5, "bond_A": 1.82, "bader_charge_e": 2.53}, "Zn": {"coordination": 3.3, "bond_A": 1.893, "bader_charge_e": 1.12}, "Si": {"coordination": 3.4, "bond_A": 1.726, "bader_charge_e": 3.18}, "N": {"coordination": 3.4, "bond_A": 1.814, "bader_charge_e": -2.46}}, "mean_stress_in_the_plane_GPa": -32.0}, "gap_eV": {"r²SCAN+rVV10": 3.75, "HSE06": 4.48}}}}, "lowest_free_path_found": {"search": "PET-MAD relaxed 10 paths, towards 1 reversed state. The one that was kept, by its r²SCAN+rVV10 top, began as the route by the layered hexagonal structure, taken by single columns. It has 19 high summits in PET-MAD, of which r²SCAN+rVV10 refined 1.", "barrier_meV_per_formula_unit": {"r²SCAN+rVV10": 90.7, "r²SCAN": 87.0, "PBEsol": 87.4, "LDA": 91.2, "HSE06": 87.3}, "r²SCAN+rVV10": {"barrier_eV_per_cell": 4.35, "barrier_over_the_lowest_uniform_one": 0.2, "columns_at_the_top": {"under a fifth of the way": 9, "on their way": 1, "over four fifths of the way": 14}}, "top": {"r²SCAN+rVV10": {"a_A": 3.101, "c_A": 5.066, "c_over_a": 1.634, "mean_u": 0.5221, "least_and_most_buckling_of_a_column_A": [-0.7, 0.7], "volume_per_cation_site_A3": 21.09, "by_element": {"Al": {"coordination": 3.9, "bond_A": 1.877, "bader_charge_e": 2.5}, "Zn": {"coordination": 3.8, "bond_A": 2.004, "bader_charge_e": 1.09}, "Si": {"coordination": 3.8, "bond_A": 1.776, "bader_charge_e": 3.14}, "N": {"coordination": 3.8, "bond_A": 1.872, "bader_charge_e": -2.44}}, "mean_stress_in_the_plane_GPa": -1.4}, "gap_eV": {"r²SCAN+rVV10": 3.57, "HSE06": 4.4}}}, "changes": {"from": "AlN with Zn on 8.33% of the cation sites and Si on 8.33% of the cation sites, stress-free", "the barrier to uniform reversal by the layered hexagonal structure, in meV per formula unit": {"r²SCAN+rVV10": 197.4, "r²SCAN": 192.0, "PBEsol": 193.2, "LDA": 202.6, "HSE06": 199.5, "methods_agree_on_the_sign": "yes"}, "the barrier on the lowest free path found, in meV per formula unit": {"r²SCAN+rVV10": 0.5, "r²SCAN": 0.5, "PBEsol": 0.6, "LDA": 0.7, "HSE06": 0.7, "methods_agree_on_the_sign": "too close to tell"}, "the polarisation that reverses by the layered hexagonal structure, in μC/cm²": {"r²SCAN+rVV10": 0.0, "r²SCAN": 0.0, "PBEsol": 0.0, "LDA": 0.0, "methods_agree_on_the_sign": "too close to tell"}}, "r²SCAN+rVV10_structure_at_the_top_by_the_layered_hexagonal_structure": {"cell_A": [[9.302, 0.0, 0.0], [0.0, 10.741, 0.0], [0.0, 0.0, 8.937]], "fractional_positions": {"Al": "0.0027 0.0001 0.9760; 0.1683 0.2481 0.9756; 0.9984 0.1687 0.2205; 0.1688 0.4194 0.2109; 0.9980 0.0004 0.4641; 0.1661 0.2536 0.4634; 0.0004 0.1659 0.7194; 0.1637 0.4123 0.7273; 0.0001 0.5008 0.9653; 0.1668 0.7525 0.9590; 0.0008 0.6664 0.2224; 0.1695 0.9151 0.2295; 0.0014 0.4998 0.4737; 0.1688 0.7467 0.4817; 0.9985 0.6665 0.7180; 0.1660 0.9211 0.7109; 0.3328 0.9999 0.9747; 0.4965 0.2515 0.9674; 0.3353 0.1656 0.2302; 0.4976 0.4206 0.2153; 0.5005 0.2535 0.4728; 0.3312 0.1633 0.7097; 0.3352 0.5009 0.9429; 0.5011 0.7480 0.9532; 0.5007 0.9128 0.2208; 0.4982 0.7457 0.4875; 0.5008 0.9211 0.7196; 0.8344 0.2518 0.9652; 0.6641 0.1684 0.2120; 0.6664 0.0007 0.4663; 0.8312 0.2490 0.4746; 0.6668 0.1635 0.7283; 0.8363 0.4149 0.7185; 0.6659 0.4993 0.9514; 0.8335 0.7483 0.9669; 0.8300 0.9169 0.2124; 0.6639 0.4984 0.4886; 0.8333 0.7525 0.4735; 0.6711 0.6689 0.7164; 0.8335 0.9192 0.7277", "Zn": "0.3361 0.9993 0.4682; 0.5029 0.4108 0.7276; 0.3319 0.6726 0.7327; 0.6640 0.0002 0.9712", "Si": "0.3345 0.6628 0.2110; 0.3337 0.5012 0.4930; 0.8324 0.4187 0.2214; 0.6663 0.6632 0.2248", "N": "0.9994 0.9999 0.2211; 0.1664 0.2534 0.2215; 0.9992 0.1694 0.4643; 0.1746 0.4237 0.4692; 0.9991 0.0022 0.7195; 0.1648 0.2488 0.7181; 0.9994 0.1681 0.9759; 0.1676 0.4177 0.9677; 0.9923 0.4953 0.2213; 0.1763 0.7434 0.2231; 0.9990 0.6653 0.4641; 0.1595 0.9111 0.4666; 0.0002 0.4999 0.7185; 0.1576 0.7546 0.7185; 0.0014 0.6657 0.9768; 0.1653 0.9155 0.9745; 0.3342 0.9992 0.2072; 0.4994 0.2543 0.2230; 0.3322 0.1751 0.4681; 0.4911 0.4254 0.4561; 0.3327 0.9987 0.7363; 0.4995 0.2404 0.7179; 0.3327 0.1682 0.9726; 0.4994 0.4208 0.9855; 0.3304 0.5072 0.2246; 0.5019 0.7347 0.2222; 0.3340 0.6567 0.4551; 0.5062 0.9070 0.4623; 0.3270 0.4980 0.7115; 0.5090 0.7527 0.7199; 0.3332 0.6650 0.9881; 0.4940 0.9086 0.9783; 0.6664 0.0018 0.2343; 0.8319 0.2619 0.2193; 0.6663 0.1703 0.4668; 0.8330 0.4171 0.4651; 0.6684 0.9997 0.7031; 0.8340 0.2504 0.7213; 0.6669 0.1762 0.9731; 0.8335 0.4192 0.9752; 0.6762 0.5033 0.2232; 0.8237 0.7440 0.2205; 0.6677 0.6640 0.4632; 0.8345 0.9159 0.4668; 0.6754 0.5038 0.7180; 0.8348 0.7508 0.7205; 0.6670 0.6639 0.9785; 0.8407 0.9122 0.9733"}}, "run_times": ["one route's r²SCAN+rVV10 relaxations and elastic bands in our DFT code, with starts and steps from PET-MAD (96 atoms): 774 s on 8 vCPUs (Intel Xeon).", "a search for paths with PET-MAD, and its r²SCAN+rVV10 saddles in our DFT code, 2 runs (96 atoms): 2,391 to 7,057 s each on 16 vCPUs (AMD EPYC, Intel Xeon).", "r²SCAN+rVV10 single points in our DFT code, with a search for lower electronic states and Bader charges (96 atoms): 389 s on 8 vCPUs (Intel Xeon).", "the phases, bands and saddle relaxed again in r²SCAN, in our DFT code, with steps from PET-MAD (96 atoms): 593 s on 8 vCPUs (Intel Xeon).", "r²SCAN single points in our DFT code, with a search for lower electronic states (96 atoms): 120 s on 8 vCPUs (Intel Xeon).", "the phases, bands and saddle relaxed again in PBEsol, in our DFT code, with steps from PET-MAD (96 atoms): 696 s on 8 vCPUs (Intel Xeon).", "PBEsol single points in our DFT code, with a search for lower electronic states (96 atoms): 89 s on 8 vCPUs (Intel Xeon).", "the phases, bands and saddle relaxed again in LDA, in our DFT code, with steps from PET-MAD (96 atoms): 274 s on 8 vCPUs (Intel Xeon).", "LDA single points in our DFT code, with a search for lower electronic states (96 atoms): 44 s on 8 vCPUs (AMD EPYC).", "HSE06 single points in our DFT code, with a search for lower electronic states (96 atoms): 24 s on one H100.", "r²SCAN+rVV10 single points in our DFT code, with a search for lower electronic states and Berry phases (96 atoms): 312 s on 8 vCPUs (Intel Xeon).", "r²SCAN single points in our DFT code, with a search for lower electronic states and Berry phases (96 atoms): 199 s on 8 vCPUs (Intel Xeon).", "PBEsol single points in our DFT code, with a search for lower electronic states and Berry phases (96 atoms): 83 s on 8 vCPUs (Intel Xeon).", "LDA single points in our DFT code, with a search for lower electronic states and Berry phases (96 atoms): 64 s on 8 vCPUs (AMD EPYC 9755)."]}